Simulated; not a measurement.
{"material": "amorphous In₅₈Sn₁₉W₁₄Si₉ oxide", "family": "amorphous oxide semiconductors", "design": {"base": "In", "second": "W", "second_percent": 14, "third": "Si", "third_percent": 9, "fourth": "Sn", "fourth_percent": 19}, "nominal_atomic_percent": {"In": 20.35, "O": 64.91, "Si": 3.16, "Sn": 6.67, "W": 4.91}, "method": "The learned potential PET-MAD-S 1.6 cooled 6 melts of about 98 atoms (starting temperature 3000 to 3600 K) at 66 to 80 K/ps, with its pressure corrected to DFT's, to 45% of their starting temperature, and then to 300 K in a few ps. r²SCAN+rVV10 then relaxed each glass's atoms and volume at 0 K. Springs kept the hot anions from pairing. So fast a quench leaves more disorder than a real glass has, and the composition may really crystallise or unmix. VASP then calculated the cells in r²SCAN+rVV10 at one k-point, without spin. A cell counts as relaxed if no force is over 0.15 eV/Å. A learned potential proposes how the ions follow a strain or a field, and directions in which it slides are pinned. That can leave one cell's modulus a fifth too high. The moduli are Voigt's averages, an upper bound. Neighbours are counted within 1.32 times the cation's usual distance to its three nearest anions, and their means are over the cations. The mean bond length averages each kind of bond's median. The formation energy is from the elements' crystals and molecules, whose runs had their own cutoff and k-meshes, with no correction. The electrons' responses are plain r²SCAN's. ε∞ is from our DFT code, by perturbation theory on a 3×3×3 mesh, with the cells as VASP had relaxed them. The ions' part of κ is VASP's, with Born charges from a finite field at one k-point. The spectrum is VASP's, of independent electrons on a 3×3×3 mesh, with the empty bands raised by HSE06's shift. Tauc's line is fitted where α is 30,000 to 200,000 per cm, and no gap is given where it ends well below the cells' lowest transitions. The index is at 633 nm, from our DFT code's ε∞, with that spectrum's dispersion.", "check_against_measurements": {"summary": "Against measurements on dense films and bulk glasses of oxides and oxynitrides, this method's mean error, and its root-mean-square error in a change, were: density 1% low and 5% (45 cases); Young's modulus 18% low and 21% (29 cases); index 1% high and 3% (34 cases); dielectric constant κ 3% low and 37% (76 cases); Tauc gap 13% low and 23% (31 cases, and 1 with no value). Over amorphous materials of all sorts, they were 1% high and 2% for 50 bond lengths, and 1% high and 13% for 53 coordination numbers. No formation energy or thermal conductivity was compared. Those cases had ε∞ from VASP's finite field at one k-point, so the index and κ with our DFT code's ε∞ haven't been compared with measurements.", "properties": {"density": {"bar": "met", "least_change_taken_as_resolved": "12%"}, "Young's modulus": {"bar": "missed, with an error in a change of 21% (23% among films), against a bar of 11% and 64% for predicting no change", "least_change_taken_as_resolved": "26%"}, "refractive index": {"bar": "missed, with an error in a change of 4.1% among films, against a bar of 3.5% and 19% for predicting no change", "least_change_taken_as_resolved": "7%"}, "dielectric constant κ": {"bar": "missed, with an error in a change of 37% (45% among films), against a bar of 15% and 90% for predicting no change", "least_change_taken_as_resolved": "57%"}, "mean bond length": {"bar": "missed, with an error in a change of 2.7% among films, against a bar of 2% and 22% for predicting no change", "least_change_taken_as_resolved": "4%"}, "mean coordination number": {"bar": "missed, with an error in a change of 13% (15% among films), against a bar of 10% and 69% for predicting no change", "least_change_taken_as_resolved": "17%"}}}, "density_g_per_cm3": {"mean": 6.449, "standard_error": 0.093, "cells": 6}, "youngs_modulus_gpa": {"mean": 92.546, "standard_error": 7.809, "cells": 6}, "refractive_index": {"mean": 2.05, "standard_error": 0.022, "cells": 4}, "static_dielectric_constant": {"mean": 14.881, "standard_error": 0.442, "cells": 4}, "tauc_gap_ev": {"mean": 3.186, "standard_error": 0.041, "cells": 4}, "mean_coordination": {"mean": 5.517, "standard_error": 0.071, "cells": 6}, "mean_bond_length_angstrom": {"mean": 2.065, "standard_error": 0.003, "cells": 6}, "formation_energy_ev_per_atom": {"mean": -1.975, "standard_error": 0.01, "cells": 6}, "reuss_lower_bound_on_youngs_modulus_gpa": 73.368, "neighbours": {"In": {"O": {"number": 5.742, "median_distance_angstrom": 2.16}}, "O": {"In": {"number": 1.799, "median_distance_angstrom": 2.16}, "Si": {"number": 0.201, "median_distance_angstrom": 1.64}, "Sn": {"number": 0.585, "median_distance_angstrom": 2.061}, "W": {"number": 0.397, "median_distance_angstrom": 1.859}}, "Si": {"O": {"number": 4.053, "median_distance_angstrom": 1.64}}, "Sn": {"O": {"number": 5.744, "median_distance_angstrom": 2.061}}, "W": {"O": {"number": 5.241, "median_distance_angstrom": 1.859}}}, "spectrum": {"note": "Near and below the gap it includes the defect states that so fast a quench leaves.", "photon_energy_ev": [2.2, 2.7, 3.2, 3.7, 4.2, 4.7, 5.2, 5.7, 6.2], "epsilon_2": [0.0, 0.0, 0.035, 0.25, 0.71, 1.289, 1.876, 2.505, 2.999]}, "notes_on_the_results": {"remarks": ["HSE06's highest filled and lowest empty levels at Γ, which may be a defect's, lie 2.89, 3.19, 2.98, 2.86 eV apart in the cells. It puts the six levels on each side of the gap 1.09 eV further apart, on average, than r²SCAN does.", "Tauc's line is fitted to the cells' mean r²SCAN spectrum of independent electrons, raised by that much, where α is 30,000 to 200,000 cm⁻¹. α first reaches 10,000 cm⁻¹ at 3.50 eV and 100,000 cm⁻¹ at 4.50 eV.", "The cells' own indices are 2.110, 2.049, 2.037, 2.002, and those cells' mean density is 6.382 g/cm³."]}, "run_times": ["r²SCAN response to a field in our DFT code, 4 runs (97 to 100 atoms): 29 to 34 s each on one H100."]}